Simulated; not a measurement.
{"formula": "Dy2Al3Si2", "space_group": "C2/m", "property": "phonon-limited electrical resistivity", "method": {"name": "Harmonic phonons and their coupling to the electrons by linear response in r²SCAN, without spin–orbit coupling, and then the Boltzmann equation, whose result our own script scales to the converged plasma energy", "program": "our DFT code", "known_error": "In our tests it gave 0.35 to 1.6 times the measured resistivities of 37 compounds, and typically 0.85 times, but no crystal in those tests has 4f moments."}, "notes": ["The mesh of phonons stands for a supercell 12 Å wide. The electrons' smearing of 0.4 eV, with which the phonons were calculated, can hide a weak charge-density wave. For the sums over the Fermi surface, the phonons and their coupling were interpolated onto a much denser mesh.", "The resistivity that is given without an axis is the inverse of the conductivity's mean over directions, the mean free path is a mean too, and the plasma energy a root mean square.", "The 4f moments of Dy, which would scatter the carriers too, are left out.", "In our tests on 20 superconductors, λ in r²SCAN was typically 1.5 times the value inferred from experiment.", "The remaining notes are on the crystal's structure and ground state.", "Dy is calculated as trivalent, with its 4f electrons held in the core, so their moment and levels are left out. Its PAW file is pslibrary's, regenerated with an added f projector that was set by agreement with VASP."], "caution": "Some of these results are doubtful; see the notes after them.", "structure": {"cell": {"a": 10.131, "b": 4.033, "c": 6.587, "beta": 100.97}, "sites": [["Dy", "4i", 0.3801, 0, 0.6777], ["Al", "2a", 0, 0, 0], ["Al", "4i", 0.3064, 0, 0.132], ["Si", "4i", 0.0924, 0, 0.6408]], "relaxed_in": "r²SCAN", "starting_structure": "a measured one from the Crystallography Open Database"}, "values": {"resistivity_300K_microohm_cm": 16, "principal_resistivity_300K_microohm_cm": [13, 15, 20], "directions_of_principal_resistivity": ["at 31° to a", "along b", "at 20° to c"], "resistivity_rise_300K_percent_per_K": 0.39, "resistivity_77K_microohm_cm": 1.8, "resistivity_of_8nm_wire_along_best_of_three_axes_300K_microohm_cm": 39, "current_weighted_mean_free_path_300K_nm": 14, "drude_lifetime_300K_fs": 17, "electronic_thermal_conductivity_by_wiedemann_franz_300K_W_per_m_K": 47, "plasma_energy_eV": 4.3, "principal_plasma_energy_eV": [3.9, 4.4, 4.7], "directions_of_principal_plasma_energy": ["at 23° to c", "along b", "at 34° to a"], "root_mean_square_fermi_speed_1e6_m_per_s": 0.72, "states_of_both_spins_at_fermi_level_per_eV_per_atom": 0.27, "electron_phonon_coupling_lambda": 0.28, "transport_electron_phonon_coupling": 0.27, "phonon_energy_below_which_half_of_the_transport_coupling_lies_meV": 24, "phonon_energy_below_which_half_of_the_resistivity_at_77K_lies_meV": 15}, "ground_state": {"method": "r²SCAN", "program": "our DFT code", "energy_above_hull_meV_per_atom": 0, "magnetic_order_without_4f_moments": "none"}, "notes_on_the_results": {"notes": ["In μΩ cm, the resistivity is 1207 times the transport coupling, λ_tr, over the square of the plasma energy in eV, times 0.91 for how fully 300 K excites the phonons, and times 0.99 for the rest: the current favours the states that scatter least, and the bands change within kT of the Fermi level. The rise with temperature and the value at 77 K are by Ziman's formula, which at 77 K lay 10 to 80% above the full Boltzmann equation in our tests.", "The wire is a square one along b, the best of three directions at right angles, whose walls scatter every electron diffusely. Wires in other directions may differ: in our two tests on cubic metals, they gave up to 7% more in NiAl, and about twice as much in ReO₃.", "The mean free path isn't scaled to the converged plasma energy, and its convergence with the mesh for the Fermi surface wasn't checked. With an eighth of the points on the mesh for the Fermi surface, the resistivity comes out 2% lower, and changes by up to 3% along single directions, and the wire's differs by 11%. The full mesh's density of states is within 3% of the converged one. The phonons' own mesh wasn't refined. The phonons were calculated directly at none of the wavevectors that would double the primitive cell, so an instability there could be missed."]}, "run_times": {"this_property": ["Our DFT code, r²SCAN single point (7 atoms, 72 k-points): 5 s on 4 vCPUs (AMD EPYC).", "Our DFT code, r²SCAN single point (7 atoms, 750 k-points): 11 s on 16 vCPUs (AMD EPYC).", "Our DFT code, r²SCAN relaxation (7 atoms, 300 k-points, 4 steps): 21 s on 4 vCPUs (Intel Xeon Platinum 8259CL).", "Our DFT code, r²SCAN DFPT electron–phonon coupling with its ground state, Boltzmann resistivity and Eliashberg equations (7 atoms, 405 k-points, 15-point q-mesh, 7,680-point fine k- and q-mesh): 53 min on 60 vCPUs (Intel Xeon).", "Together these used 53 vCPU-hours."]}}